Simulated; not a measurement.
{"formula": "AgIn(SO4)2", "space_group": "R-3", "property": "phonon spectrum", "method": {"name": "harmonic phonons by finite displacements in r²SCAN", "program": "Our DFT code for the forces and phonopy 4.13 for the interpolation, with our own scripts for the force constants and sums", "known_error": "In our tests of r²SCAN, 11 of 136 crystals with a measured structure had an imaginary mode, and in 7 crystals whose lowest mode was at 20i to 73i cm⁻¹, VASP's lay within 9 cm⁻¹ of it."}, "notes": ["The force constants are from frozen waves at 4 distinct wavevectors, on a superlattice that is at least 9 Å across.", "The LO–TO splitting is from Born charges and ε∞ found by perturbation theory in our DFT code with r²SCAN.", "The optical frequencies at Γ are without the shift of the longitudinal modes.", "The zone's boundary is listed only where a wave doubles the cell.", "The dispersion's lines are in the reciprocal axes of the conventional cell, and run from Γ up to the wave that doubles the primitive cell. A point with * is interpolated, which is least sure for the lowest branches, and can make a real mode imaginary. At ζ = 0 the longitudinal modes have their shift for that direction. On a superlattice under 10 Å across, a low mode with * can be off by half or more, as one was in our test of HfVGe.", "A negative frequency is an imaginary one.", "Wavevectors q are in the reciprocal axes of the conventional cell.", "The remaining notes are on the crystal's structure and ground state.", "r²SCAN puts Cu's and Ag's filled d levels too high, so such a compound's gap is typically 0.8 to 1.5 eV too narrow, and can close."], "caution": "Some of these results are doubtful; see the notes after them.", "values": {"has_imaginary_modes": true, "most_imaginary_frequency_cm-1": -25, "most_imaginary_at": "q = (0, 1/2, 1)", "highest_frequency_cm-1": 1270, "optical_frequencies_at_gamma_cm-1": [30, 30, 56, 77, 77, 134, 134, 167, 186, 186, 191, 213, 213, 326, 343, 442, 442, 456, 456, 566, 583, 628, 628, 632, 632, 996, 1012, 1023, 1023, 1040, 1040, 1193, 1263], "highest_longitudinal_frequency_at_gamma_cm-1": 1270, "frequencies_at_zone_boundary_cm-1": {"q = (0, 1/2, 1)": [-25, 33, 40, 58, 69, 95, 112, 115, 121, 152, 165, 175, 183, 219, 228, 247, 278, 328, 442, 450, 456, 464, 569, 572, 627, 636, 639, 640, 990, 998, 1031, 1062, 1073, 1138, 1211, 1219], "q = (0, 0, 3/2)": [31, 31, 43, 43, 55, 63, 96, 96, 118, 118, 162, 162, 181, 195, 227, 227, 326, 361, 449, 449, 451, 451, 584, 587, 628, 628, 632, 632, 1009, 1012, 1023, 1023, 1040, 1040, 1263, 1270], "q = (1/2, 0, 1/2)": [33, 37, 46, 53, 79, 110, 119, 121, 136, 148, 155, 161, 189, 210, 228, 247, 274, 327, 449, 449, 454, 458, 571, 572, 628, 634, 634, 647, 993, 996, 1030, 1061, 1082, 1152, 1203, 1213]}, "dispersion_cm-1": {"(ζ, 0, 0)": {"ζ = 0": [0, 0, 0, 30, 40, 56, 77, 92, 134, 134, 167, 186, 186, 191, 213, 264, 326, 343, 442, 445, 456, 456, 566, 583, 628, 628, 632, 648, 996, 1012, 1023, 1023, 1040, 1153, 1193, 1263], "ζ = 3/4*": [20, 30, 45, 57, 61, 87, 94, 112, 131, 146, 158, 175, 183, 196, 230, 236, 316, 324, 446, 450, 453, 458, 566, 579, 628, 629, 635, 649, 996, 1001, 1025, 1050, 1061, 1107, 1228, 1241], "ζ = 3/2": [-25, 33, 40, 58, 69, 95, 112, 115, 121, 152, 165, 175, 183, 219, 228, 247, 278, 328, 442, 450, 456, 464, 569, 572, 627, 636, 639, 640, 990, 998, 1031, 1062, 1073, 1138, 1211, 1219]}, "(ζ, ζ, 0)": {"ζ = 0": [0, 0, 0, 30, 40, 56, 77, 92, 134, 134, 167, 186, 186, 191, 213, 264, 326, 343, 442, 445, 456, 456, 566, 583, 628, 628, 632, 648, 996, 1012, 1023, 1023, 1040, 1153, 1193, 1263], "ζ = 1/3*": [17, 39, 42, 63, 71, 108, 110, 125, 133, 152, 160, 166, 194, 218, 220, 232, 302, 304, 446, 451, 456, 460, 571, 571, 626, 633, 637, 644, 994, 995, 1060, 1062, 1063, 1145, 1207, 1207], "ζ = 1/2": [-25, 33, 40, 58, 69, 95, 112, 115, 121, 152, 165, 175, 183, 219, 228, 247, 278, 328, 442, 450, 456, 464, 569, 572, 627, 636, 639, 640, 990, 998, 1031, 1062, 1073, 1138, 1211, 1219]}, "(0, 0, ζ)": {"ζ = 0": [0, 0, 0, 30, 30, 75, 77, 77, 134, 134, 186, 186, 191, 191, 213, 213, 326, 361, 442, 442, 456, 456, 583, 588, 628, 628, 632, 632, 1009, 1012, 1023, 1023, 1040, 1040, 1263, 1270], "ζ = 3/4*": [23, 23, 32, 39, 39, 71, 81, 81, 130, 130, 171, 171, 185, 194, 222, 222, 326, 361, 445, 445, 454, 454, 583, 587, 628, 628, 632, 632, 1009, 1012, 1023, 1023, 1040, 1040, 1263, 1270], "ζ = 3/2": [31, 31, 43, 43, 55, 63, 96, 96, 118, 118, 162, 162, 181, 195, 227, 227, 326, 361, 449, 449, 451, 451, 584, 587, 628, 628, 632, 632, 1009, 1012, 1023, 1023, 1040, 1040, 1263, 1270]}}, "density_of_states": {"bin_width_cm-1": 100, "percent_of_modes": [16, 20, 9, 4, 11, 6, 11, 0, 0, 4, 10, 3, 5], "percent_imaginary": 0.2}, "mean_frequency_cm-1": null, "zero_point_energy_meV_per_atom": null, "vibrational_entropy_J_per_K_mol_atoms": null, "isochoric_heat_capacity_J_per_K_mol_atoms": null}, "structure": {"cell": {"a": 4.848, "c": 21.755}, "sites": [["Ag", "3a", 0, 0, 0], ["In", "3b", 0, 0, 0.5], ["S", "6c", 0, 0, 0.2496], ["O", "6c", 0, 0, 0.3162], ["O", "18f", 0.0045, 0.291, 0.2258]], "relaxed_in": "r²SCAN", "starting_structure": "a calculated one from the Alexandria database"}, "ground_state": {"method": "r²SCAN", "program": "our DFT code", "energy_above_hull_meV_per_atom": 14, "magnetic_order": "none"}, "notes_on_the_results": {"notes": ["There are imaginary modes at 1 of the 4 wavevectors that were calculated. The lowest calculated mode is 25i cm⁻¹ at q = (0, 1/2, 1). It has 36% of its kinetic energy on O, 33% on Ag and 23% on In. O moves furthest. So the crystal would distort at 0 K, unless zero-point motion prevents it. Heat can make such a structure stable, which harmonic phonons can't show.", "The sums over the modes don't count as values, since they need every mode to be real. With every imaginary mode, which is 0.2% of all, taken as a real one of the same size, the sums over the zone give a mean frequency of 468 cm⁻¹, a zero-point energy of 87.0 meV per atom, and at 298 K an entropy of 22.4 and a heat capacity of 16.6 J/(K·mol of atoms). The lowest gap in the spectrum runs from 264 to 274 cm⁻¹."]}, "run_times": {"this_property": ["Our DFT code, r²SCAN single point, 15 runs (12 atoms, 128 k-points): 11 to 22 s each on 4 vCPUs, summing to 4.8 min.", "Our DFT code, r²SCAN single point, 45 runs (24 atoms, 64 k-points): 10 to 18 s each on 16 vCPUs, summing to 9.4 min.", "Our DFT code, r²SCAN DFPT permittivity and Born charges with their ground state (12 atoms, 81 k-points, further k-points of its own for the field's response): 9 s on 16 vCPUs (AMD EPYC).", "phonopy, phonon spectrum and thermal properties from given force constants (12 atoms): 5 s on 4 vCPUs (AMD EPYC).", "phonopy, phonon density of states from given force constants (12 atoms): 4 s on 4 vCPUs (AMD EPYC).", "phonopy, phonon dispersion from given force constants (12 atoms): 1 s on 4 vCPUs (AMD EPYC).", "Together these used 2.9 vCPU-hours."]}}